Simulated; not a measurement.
{"formula": "SrMoO4", "space_group": "I4_1/a", "property": "point defect", "of": {"defect": "Mo vacancy"}, "method": {"name": "r²SCAN supercell at one k-point, searched from several starting structures in PBEsol, corrected for its size, and set against HSE06's band edges", "program": "VASP 6.6.1, with our DFT code for the band edges and the permittivity, and pydefect 0.10.1 for the correction", "known_error": "This sort of defect wasn't checked systematically, but donors' levels deeper than 0.1 eV were 0.4 eV from measured ones on average, and anion vacancies' 0.6 eV, and localised holes were up to 0.8 eV too deep; formation energies were 0.5 eV off for Schottky and Frenkel pairs, nearly all in halides, and a like calculation of neutral oxygen vacancies was 0.8 eV off."}, "notes": ["Charges from +2 to −6 were calculated, in a supercell of 60 atoms whose images lie 10.4 Å apart. There, at one mean-value k-point, away from Γ, VASP relaxed 56 defect structures with PBEsol, and then, with r²SCAN, the best at each charge that the defect held. A relaxation stops, often at its first step in the second functional, once it is predicted to gain under 4 meV more in the first or 8 meV in the second, and that gain is counted. One that runs out of steps may have up to 50 meV left. The size correction (after Kumagai and Oba) uses a static permittivity of 7.9 to 9.9 by axis.", "The remaining notes are on the crystal's structure and ground state.", "In a wide-gap oxide of Ti, V, Nb, Ta, Mo or W, the gap in r²SCAN is typically 0 to 15% below the measured edge of absorption, by our tests."], "caution": "Some of these results are doubtful; see the notes after them.", "values": {"host_band_gap_eV": 5.25, "stable_charges": null, "transition_levels": [{"charges": "+2/+1", "above_valence_band_eV": 1.28, "below_conduction_band_eV": 3.96}, {"charges": "+1/-1", "above_valence_band_eV": 3.12, "below_conduction_band_eV": 2.12}, {"charges": "-1/-2", "above_valence_band_eV": null, "below_conduction_band_eV": null}, {"charges": "-2/-3", "above_valence_band_eV": null, "below_conduction_band_eV": null}, {"charges": "-3/-4", "above_valence_band_eV": null, "below_conduction_band_eV": null}, {"charges": "-4/-6", "above_valence_band_eV": null, "below_conduction_band_eV": null}], "formation_energy_with_fermi_level_at_valence_band_top_eV": {"+2": 1.08, "+1": 2.36, "0": 5.51, "-1": 8.6, "-2": null, "-3": null, "-4": null, "-6": null}, "formation_energy_with_fermi_level_in_mid_gap_eV": 4.98, "growth_for_these_energies": {"favours_the_defect": "most", "chemical_potentials_from_elements_at_0_K_eV": {"Mo": -7.28}, "in_equilibrium_with": ["O₂ gas at 1000 K and 1 bar", "solid Sr₃MoO₆ (structure by analogy)"]}, "opposite_growth": {"chemical_potentials_from_elements_at_0_K_eV": {"Mo": 0.0}, "in_equilibrium_with": ["elemental Mo"], "adds_to_formation_energy_eV": 7.28}, "unpaired_electrons": {"+2": 2, "+1": 1, "-1": 1, "-2": 0, "-3": 1, "-4": 0, "-6": 0}, "capture_of_a_carrier": {"charge_before": -1, "captures": "hole", "zero_phonon_line_eV": 3.09, "relaxation_energy_eV": 1.74, "mean_phonon_energy_meV": null, "huang_rhys_factor": null, "classical_barrier_to_nonradiative_capture_eV": null, "emission_peak_if_radiative_eV": 1.36, "emission_width_at_300_K_eV": 0.75}}, "structure": {"origin_choice": 2, "cell": {"a": 5.411, "c": 11.984}, "sites": [["Sr", "4a", 0, 0.25, 0.125], ["Mo", "4b", 0, 0.25, 0.625], ["O", "16f", 0.1379, 0.0137, 0.7065]], "relaxed_in": "r²SCAN", "starting_structure": "a measured one from the Crystallography Open Database"}, "ground_state": {"method": "r²SCAN", "program": "our DFT code", "energy_above_hull_meV_per_atom": 0, "magnetic_order": "none"}, "notes_on_the_results": {"notes": ["Aligned by the mean electrostatic potential, HSE06's valence-band top lies 0.71 eV below r²SCAN's, and its conduction-band bottom 0.38 eV above r²SCAN's, whose gap is 4.15 eV with the supercell's settings. Unless it is said below, a deep level stays put while those edges move, so its depth changes by that edge's shift.", "The level (+1/−1) takes more than one electron at once, but there the charge 0 lies 0.03 eV higher, so near that a negative U isn't shown.", "At a charge of −6, its 4 nearest O (at first 1.77 Å away) move about 0.65 Å outwards. At a charge of −3, with one unpaired electron and 96% of the atoms' spin on two O, one O atom nearby moves 1.3 Å, and then has 1 O at 1.34 Å, while 2 other O atoms move 0.9 Å away from the site. At a charge of −1, with one unpaired electron and 94% of the atoms' spin on three O, one O atom nearby moves 2.0 Å, into the empty site, and then has 2 O at 1.35 Å. At a charge of +1, with one unpaired electron and 99% of the atoms' spin on four O, one O atom nearby moves 2.2 Å, into the empty site, and then has 1 O at 1.29 Å, while one other O atom moves 1.6 Å towards the site, and 4 atoms have between them formed 2 O–O bonds of 1.28 Å. At a charge of +2, with two unpaired electrons and 95% of the atoms' spin on four O, one O atom nearby moves 2.1 Å, into the empty site, and then has 1 O at 1.24 Å, while one other O atom moves 1.5 Å towards the site, and 4 atoms have between them formed 2 O–O bonds of 1.23 Å.", "At a charge of 0 it or the atoms near it can rearrange, but the best such structure that was found misses being stable by 0.03 eV where it comes nearest: one O atom nearby moves 2.5 Å, into the empty site, and then has 1 O at 1.36 Å, while one other O atom moves 2.1 Å, and 4 atoms have between them formed 2 O–O bonds of 1.37 Å.", "The energy for the charge of −5 is that of a trapped hole, with its self-interaction taken out.", "At a charge of −1 the defect can capture a hole from the valence-band top, which frees 3.09 eV. The atoms then rearrange, by 18.3 amu^½ Å in mass-weighted distance, and give 1.74 eV to phonons, so the emission peaks at 1.36 eV. Of that relaxation, 0.34 eV is the correction for the cell's size, mostly for the ions' polarisation beyond it. The motion and its forces are only those within the cell. An atom moves by 1.5 Å or more, so that distance is too long if a like site lies nearer. By the forces that set off that motion, the phonons' mean energy is 31 meV, and so the Huang–Rhys factor is 56. That makes the band 0.55 eV wide at half its height in the cold, and 0.75 eV at 300 K. The two states' parabolas cross 0.26 eV up, which is the classical barrier to capture without light. Any error in HSE06's gap passes into these energies. This capture is at the level (0/−1), 3.09 eV above the valence-band top and 2.15 eV below the conduction-band bottom. That isn't among the levels above, since the state at a charge of 0 misses being stable by 0.03 eV where it comes nearest. In that state, one O atom nearby moves 2.5 Å, into the empty site, and then has 1 O at 1.36 Å, while one other O atom moves 2.1 Å, and 4 atoms have between them formed 2 O–O bonds of 1.37 Å. One pair of parabolas doesn't describe so long a move, so the phonons' energy, the Huang–Rhys factor and the barrier can't be trusted. The hole is taken from its band's edge, though by this method it first traps itself in this crystal, by 0.53 eV, which would lower the zero-phonon line by as much. In our tests in GaN, this method's emission peaks were 0.15 to 0.9 eV too low.", "At a charge of −4 at least one starting structure didn't settle, or rearranged the whole cell, and is left out. At a charge of −4 or above, the vacancy's holes can bond the anions around it in many ways. So further starting structures brought those anions together, or moved one towards the empty site. The most promising new structures, if any, were also relaxed in r²SCAN, and count where it finds them clearly lower. A still lower one isn't ruled out. At a charge of −6 the correction for the cell's size is 7.7 eV. It takes the charge as a point, and hasn't been tested here at so high a charge, so what rests on that state is less sure than usual.", "The closed shell at a charge of −2 came out unstable beside a stable open one, from whose structure it wasn't started. So a lower form or spin of it may have been missed, and its energy and levels aren't settled. The closed shell at a charge of −4 came out unstable beside a stable open one, from whose structure it wasn't started. So a lower form or spin of it may have been missed, and its energy and levels aren't settled.", "These numbers aren't settled, and are only for information. The charges that came out stable are +2, +1, −1, −3 and −6.", "O₂ is taken as no richer than at 1000 K and 1 bar, and all else is at 0 K. With the Fermi level near enough to the conduction-band bottom its energy may be below zero, and if so it would form until it had pushed the Fermi level back.", "The size correction reaches 7.7 eV, so the energy at a charge of −3, −4 and −6 is less sure. Its structure at a charge of −2 and −4 isn't described here, and may differ by bonds that are broken or made. Each charge's spin was chosen at a k-point that splits degenerate levels, and in PBEsol unless another came close there, so a higher one may be the true one. Only the nearest neighbours are listed, so longer bonds may be left out. In such a compound of Mo, HSE06's gap may be too wide as well as too narrow, and the levels' depths err with it. The edges' error also passes into the formation energies of charged states, and of those with a shallow or localised carrier.", "At one or more charges, the potentials at the distant atoms, on which the correction for the supercell's size is aligned, disagree among themselves. So that correction is unusually uncertain there, and the values that it's likeliest to spoil aren't given.", "The remaining notes are on the crystal's structure and ground state.", "Learned potentials relaxed some other structures of this formula and put them higher, and DFT didn't calculate them, so one may still be lower."]}, "run_times": {"this_property": ["Our DFT code, r²SCAN single point (12 atoms, 75 k-points): 3 s on 4 vCPUs (AMD EPYC).", "Our DFT code, HSE06 single point with band energies (12 atoms, 32 k-points, bands at 1 k-point): 15 s on 16 vCPUs (AMD EPYC).", "Our DFT code, r²SCAN single point with band energies (12 atoms, 128 k-points, bands at 4 k-points): 11 s on 4 vCPUs (AMD EPYC).", "Our DFT code, r²SCAN DFPT Γ-point phonons, permittivity and Born charges with their ground state (12 atoms, 75 k-points, further k-points of its own for the field's response): 11 s on 16 vCPUs (AMD EPYC).", "pydefect, finite-size charge corrections, 65 runs: 2 to 5 s each on 4 vCPUs, summing to 2.4 min.", "Its runs, timed or not, include those on the perfect crystal, and any on an element, but not those behind its hull of competing phases."]}}